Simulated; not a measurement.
{"formula": "CaCu2O4", "space_group": "I4_1/a", "property": "point defect", "of": {"defect": "Ca vacancy"}, "method": {"name": "r²SCAN supercell at one k-point, searched from several starting structures in PBEsol, corrected for its size, and set against HSE06's band edges", "program": "VASP 6.6.1, with our DFT code for the band edges and the permittivity, and pydefect 0.10.1 for the correction", "known_error": "This sort of defect wasn't checked systematically, but donors' levels deeper than 0.1 eV were 0.4 eV from measured ones on average, and anion vacancies' 0.6 eV; formation energies were 0.5 eV off for Schottky and Frenkel pairs, nearly all in halides, and a like calculation of neutral oxygen vacancies was 0.8 eV off."}, "notes": ["Charges from +4 to −2 were calculated, in a supercell of 84 atoms whose images lie 10.2 Å apart. There, at one mean-value k-point, away from Γ, VASP relaxed 53 defect structures with PBEsol, and then, with r²SCAN, the best at each charge that the defect held. A relaxation stops, often at its first step in the second functional, once it is predicted to gain under 4 meV more in the first or 8 meV in the second, and that gain is counted. One that runs out of steps may have up to 50 meV left. The size correction (after Kumagai and Oba) uses a static permittivity of 10.1 to 14.5 by axis.", "Only the nearest neighbours are listed, so longer bonds may be left out.", "The remaining notes are on the crystal's structure and ground state.", "In our tests on oxides and fluorides of Cu or Ag that is beyond divalent, the gap in r²SCAN was typically 45 to 65% narrower than HSE06's, which may itself be too wide."], "caution": "Some of these results are doubtful; see the notes after them.", "structure": {"origin_choice": 2, "cell": {"a": 5.706, "c": 9.391}, "sites": [["Ca", "4a", 0, 0.25, 0.125], ["Cu", "8d", 0, 0, 0.5], ["O", "16f", 0.1423, 0.0246, 0.3257]], "relaxed_in": "r²SCAN", "starting_structure": "a calculated one from the Materials Project"}, "values": {"host_band_gap_eV": 2.27, "stable_charges": null, "transition_levels": [{"charges": "+2/0", "above_valence_band_eV": null, "below_conduction_band_eV": null}, {"charges": "0/-2", "above_valence_band_eV": null, "below_conduction_band_eV": null}], "formation_energy_with_fermi_level_at_valence_band_top_eV": {"+2": 4.57, "0": null, "-2": 8.22}, "formation_energy_with_fermi_level_in_mid_gap_eV": null, "growth_for_these_energies": {"chemical_potentials_from_elements_at_0_K_eV": {"Ca": -5.58}, "in_equilibrium_with": ["solid CaCu₃O₄ from the Materials Project", "solid Ca₂CuO₃ from the Materials Project"]}}, "ground_state": {"method": "r²SCAN", "program": "our DFT code", "energy_above_hull_meV_per_atom": 0, "magnetic_order": "none"}, "notes_on_the_results": {"notes": ["Aligned by the mean electrostatic potential, HSE06's valence-band top lies 0.99 eV below r²SCAN's, and its conduction-band bottom 0.36 eV above r²SCAN's, whose gap is 0.91 eV with the supercell's settings. Unless it is said below, a deep level stays put while those edges move, so its depth changes by that edge's shift.", "At a charge of −2, its 8 nearest O (at first 2.42 to 2.46 Å away) move about 0.1 Å outwards. At a charge of 0, one O atom nearby moves 1.0 Å towards the site, and then has 1 O at 1.41 Å, while one other O atom moves 0.7 Å towards the site. At a charge of +2, one O atom nearby moves 1.0 Å towards the site, and then has 1 O at 1.40 Å, while 2 other O atoms move 0.7 to 0.8 Å, and 4 atoms have between them formed 2 O–O bonds of 1.40 to 1.42 Å.", "By these energies the crystal can't form from O₂ at 1000 K and 1 bar (−1.10 eV for O), so the growth that needs the least of that gas is taken, whether or not it is the best.", "The following capture's numbers are only for information, and aren't settled, since one of its two states is never stable. At a charge of −1 the defect can capture an electron from the conduction-band bottom, which frees 1.32 eV. The atoms then move, by 0.7 amu^½ Å in mass-weighted distance, and give 0.15 eV to phonons, so the emission peaks at 1.17 eV. Of that relaxation, 0.08 eV is the correction for the cell's size, mostly for the ions' polarisation beyond it. The motion and its forces are only those within the cell. They relax too little within the cell for the phonons' energy to be told from noise, but by a classical estimate the band is 0.21 eV wide at half its height at 300 K. As it came, that energy is 51 meV, for a Huang–Rhys factor of 2.9, which is only for information. The two states' parabolas cross 2.3 eV up, which is the classical barrier to capture without light. Any error in HSE06's gap passes into these energies. This capture is at the level (−1/−2), 0.95 eV above the valence-band top and 1.32 eV below the conduction-band bottom. That isn't among the levels above, since the state at a charge of −1 misses being stable by 0.28 eV where it comes nearest. In that state the hole traps itself. 38% of its orbital is on one O, with 12% on one Cu nearby. The O's 2 bonds to Cu, of 1.81 Å, hardly change, and its bond to Ca, of 2.35 Å, lengthens by 0.07 Å.", "At a charge of +2 at least one starting structure didn't settle, or rearranged the whole cell, and is left out. At a charge of 0 or above, the vacancy's holes can bond the anions around it in many ways. So further starting structures brought those anions together, or moved one towards the empty site. The most promising new structures, if any, were also relaxed in r²SCAN, and count where it finds them clearly lower. A still lower one isn't ruled out.", "These further numbers aren't settled. A state at a charge of +1 isn't counted, since this method can't put a further, loosely held hole on the same footing as the trapped first one. If it is counted, then by r²SCAN's own states, at +4, +3, +2, +1, 0, −1 and −2, without the trapped one, the metastable (+2/+1) lies 1.11 eV above the valence-band top. A carrier in a wide orbital is counted from its band edge there, and moves with it from r²SCAN to HSE06. The energy of so spread a hole depends on the cell. At its one k-point, the perfect crystal's highest filled level lies 0.04 eV below the valence-band top.", "A separate search, for the crystal's neutral vacancies, which our DFT code relaxed from a learned potential's guesses, found this defect lower, with a formation energy at the valence-band top of 5.22 eV at a charge of 0. So which charges are stable isn't settled, nor is any level or energy that this undercuts. With the Fermi level at the valence-band top, Cu on Ca's site and a distant vacancy of Cu together cost 2.0 eV less, so there this vacancy may turn into such a pair. A charge of +1 may be stable too, since there is only a bound on its energy.", "These numbers aren't settled, and are only for information. The charges that came out stable are +2, 0 and −2. With the Fermi level at the valence-band top, the formation energy came out at 5.76 eV at a charge of 0. Counted from the valence-band top, the runs put the level (+2/0) at 0.60 eV and the level (0/−2) at 1.23 eV. In mid-gap the formation energy came out at 5.76 eV.", "With the Fermi level at the valence-band top, the formation energy is 7.27 eV at a charge of −1. By these runs that charge is never stable.", "The remaining notes are on the crystal's structure and ground state.", "Learned potentials relaxed some other structures of this formula and put them higher, and DFT didn't calculate them, so one may still be lower."]}, "run_times": {"this_property": ["Our DFT code, r²SCAN single point (14 atoms, 4×4×4 k-mesh): 4 s on 4 vCPUs (AMD EPYC 9R45).", "Our DFT code, HSE06 single point with band energies (14 atoms, 5×5×5 k-mesh, bands at 2 k-points): 71 s on 16 vCPUs (AMD EPYC).", "Our DFT code, r²SCAN single point with band energies (14 atoms, 5×5×5 k-mesh, bands at 4 k-points): 27 s on 4 vCPUs (AMD EPYC 7571).", "Our DFT code, r²SCAN DFPT Γ-point phonons, permittivity and Born charges with their ground state (14 atoms, 144 k-points, further k-points of its own for the field's response): 92 s on 16 vCPUs (AMD EPYC).", "pydefect, finite-size charge corrections, 60 runs: 1 to 5 s each on 4 vCPUs (AMD EPYC), summing to 2.5 min.", "Its runs, timed or not, include those on the perfect crystal, and any on an element, but not those behind its hull of competing phases."]}}